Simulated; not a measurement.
{"formula": "Nd3Sb5O12", "space_group": "I-43m", "property": "phonon spectrum", "method": {"name": "harmonic phonons by finite displacements in r²SCAN", "program": "Our DFT code for the forces and phonopy 4.13 for the interpolation, with our own scripts for the force constants and sums", "known_error": "In our tests of r²SCAN on insulators without moments, the highest optical frequency at Γ, without any longitudinal shift, was typically 1.3% from the measured one (91 crystals) and the entropy at 298 K 1.2% (62), with nine in ten within about 6 and 4%, but one soft polar mode was 30% too low."}, "notes": ["The force constants are from frozen waves at 3 distinct wavevectors, on a superlattice that is at least 19 Å across.", "The LO–TO splitting is from Born charges and ε∞ found by perturbation theory in our DFT code with r²SCAN.", "The optical frequencies at Γ are without the shift of the longitudinal modes.", "The sums over the modes are given whether or not the crystal survives to each temperature, and leave out anharmonicity and thermal expansion.", "The sums also lack the part of the 4f electrons that are held in the core.", "An instability between the calculated wavevectors could be missed, as could a weak one to a uniform strain.", "The Debye temperature is that of a Debye spectrum with the same mean frequency, and can lie far from the usual one, which rests on the sound waves.", "The dispersion's lines are in the reciprocal axes of the conventional cell, and run from Γ up to the wave that doubles the primitive cell. A point with * is interpolated, which is least sure for the lowest branches, and can make a real mode imaginary. At ζ = 0 the longitudinal modes have their shift for that direction. Only the lowest and the highest modes are listed, and … stands for the rest.", "Our tests of these vibrations against measurement had no crystal with a partly filled 4f shell in the core.", "The values leave out spin–orbit coupling.", "The remaining notes are on the crystal's structure and ground state.", "Nd is calculated as trivalent, with its 4f electrons held in the core, so their moment and levels are left out. Its PAW file is pslibrary's, regenerated with an added f projector that was set by agreement with VASP.", "The gap in r²SCAN is usually too narrow, but the 4f levels that are left out, above all Pr's and Tb's, can really lie inside a wide gap, and make the real one narrower still.", "The ground state's values with spin–orbit coupling are our DFT code's without it, plus the changes that VASP finds in r²SCAN, since our DFT code can't add it with our PAW files that hold 4f electrons in the core."], "values": {"has_imaginary_modes": false, "highest_frequency_cm-1": 705, "optical_frequencies_at_gamma_cm-1": [56, 56, 56, 72, 72, 72, 82, 82, 82, 93, 93, 93, 100, 100, 100, 100, 110, 110, 110, 111, 111, 122, 122, 135, 135, 135, 137, 137, 137, 139, 140, 140, 140, 150, 150, 150, 163, 170, 170, 170, 196, 196, 196, 211, 211, 211, 215, 215, 232, 232, 232, 235, 241, 241, 241, 241, 241, 241, 253, 253, 253, 257, 257, 283, 283, 283, 287, 287, 302, 302, 302, 306, 306, 306, 322, 326, 326, 367, 367, 367, 367, 422, 422, 422, 428, 428, 428, 462, 464, 464, 464, 506, 506, 534, 534, 534, 554, 554, 554, 565, 565, 578, 578, 578, 607, 622, 622, 622, 640, 640, 640, 664, 664, 679, 679, 679, 684], "highest_longitudinal_frequency_at_gamma_cm-1": 694, "frequencies_at_zone_boundary_cm-1": {"N": [42, 46, 53, 56, 59, 59, 62, 67, 72, 76, 78, 81, 83, 86, 92, 96, 96, 100, 108, 108, 111, 112, 119, 121, 123, 127, 128, 130, 133, 134, 136, 142, 142, 145, 146, 149, 150, 162, 162, 163, 163, 176, 177, 183, 190, 198, 206, 208, 212, 214, 214, 220, 224, 225, 232, 232, 235, 238, 238, 240, 246, 249, 252, 262, 266, 273, 276, 276, 285, 291, 293, 296, 297, 306, 307, 313, 318, 328, 333, 338, 348, 361, 368, 392, 411, 411, 416, 454, 454, 462, 462, 466, 468, 482, 499, 511, 520, 530, 546, 548, 553, 557, 560, 578, 585, 606, 612, 615, 617, 617, 627, 639, 639, 640, 667, 669, 673, 676, 678, 701], "H": [48, 48, 48, 65, 65, 65, 65, 65, 65, 73, 73, 73, 89, 89, 89, 102, 102, 102, 103, 103, 103, 103, 103, 119, 135, 135, 135, 142, 143, 143, 143, 143, 143, 148, 148, 148, 153, 153, 153, 162, 162, 162, 172, 172, 183, 202, 202, 202, 212, 212, 212, 223, 223, 223, 224, 224, 224, 237, 247, 247, 247, 248, 248, 248, 262, 262, 290, 290, 290, 291, 291, 291, 294, 294, 318, 318, 318, 322, 352, 352, 352, 352, 352, 401, 409, 409, 409, 464, 464, 464, 469, 469, 469, 480, 480, 527, 527, 527, 534, 552, 552, 552, 588, 588, 588, 605, 608, 608, 612, 612, 612, 644, 644, 644, 665, 665, 675, 675, 675, 705]}, "dispersion_cm-1": {"(ζ, 0, 0)": {"ζ = 0": [0, 0, 0, 56, 56, 56, 72, 72, 79, 82, 82, 82, 93, 93, 94, 100, 101, 101, 101, 110, 110, 111, 111, 113, 122, 122, 135, 135, 137, 137, 137, "…", 640, 640, 640, 664, 664, 679, 679, 684, 694], "ζ = 1/2*": [35, 35, 54, 58, 58, 60, 64, 64, 77, 80, 81, 81, 81, 87, 91, 91, 100, 100, 103, 108, 110, "…", 665, 669, 675, 677, 677, 701], "ζ = 1": [48, 48, 48, 65, 65, 65, 65, 65, 65, 73, 73, 73, 89, 89, 89, 102, 102, 102, 103, 103, 103, 103, 103, 119, 135, 135, 135, 142, 143, 143, 143, 143, 143, 148, 148, 148, 153, 153, 153, 162, 162, 162, 172, 172, "…", 612, 612, 612, 644, 644, 644, 665, 665, 675, 675, 675, 705]}, "(ζ, ζ, 0)": {"ζ = 0": [0, 0, 0, 56, 56, 56, 72, 72, 79, 82, 82, 82, 93, 93, 94, 100, 101, 101, 101, 110, 110, 111, 111, 113, 122, 122, 135, 135, 137, 137, 137, "…", 640, 640, 640, 664, 664, 679, 679, 684, 694], "ζ = 1/4*": [25, 29, 43, 56, 56, 57, 66, 67, 77, 80, 83, 84, 87, 88, 92, "…", 666, 678, 678, 679, 698], "ζ = 1/2": [42, 46, 53, 56, 59, 59, 62, 67, 72, 76, 78, 81, 83, 86, 92, "…", 669, 673, 676, 678, 701]}, "(ζ, ζ, ζ)": {"ζ = 0": [0, 0, 0, 56, 56, 56, 72, 72, 79, 82, 82, 82, 93, 93, 94, 100, 101, 101, 101, 110, 110, 111, 111, 113, 122, 122, 135, 135, 137, 137, 137, "…", 640, 640, 640, 664, 664, 679, 679, 684, 694], "ζ = 1/2*": [50, 50, 53, 53, 53, 60, 60, 60, 73, 73, 73, 82, 90, 91, 91, 91, 103, 103, 115, 115, 115, 118, 118, 118, 124, 124, 124, 125, 125, 125, 143, 143, 146, 147, 147, 147, "…", 616, 616, 616, 637, 637, 637, 669, 669, 675, 675, 675, 701], "ζ = 1": [48, 48, 48, 65, 65, 65, 65, 65, 65, 73, 73, 73, 89, 89, 89, 102, 102, 102, 103, 103, 103, 103, 103, 119, 135, 135, 135, 142, 143, 143, 143, 143, 143, 148, 148, 148, 153, 153, 153, 162, 162, 162, 172, 172, "…", 612, 612, 612, 644, 644, 644, 665, 665, 675, 675, 675, 705]}}, "density_of_states": {"bin_width_cm-1": 40, "percent_of_modes": [1, 8, 11, 13, 6, 10, 8, 8, 3, 2, 3, 5, 2, 5, 3, 6, 5, 1]}, "mean_frequency_cm-1": 299, "mean_frequency_by_element_cm-1": {"Nd": 140, "Sb": 164, "O": 395}, "debye_temperature_of_the_mean_frequency_K": 574, "widest_gap_cm-1": 20, "branch_groups": [{"branches": 84, "range_cm-1": [0, 401], "kinetic_energy_percent": {"O": 45, "Sb": 34, "Nd": 21}}, {"branches": 30, "range_cm-1": [409, 644], "kinetic_energy_percent": {"O": 94}}, {"branches": 5, "range_cm-1": [664, 684], "kinetic_energy_percent": {"O": 93}}, {"branches": 1, "range_cm-1": [694, 705], "kinetic_energy_percent": {"O": 93}}], "zero_point_energy_meV_per_atom": 55.6, "vibrational_free_energy_meV_per_atom": {"50 K": 55, "100 K": 53, "200 K": 40, "298 K": 19, "600 K": -84, "1000 K": -278}, "vibrational_entropy_J_per_K_mol_atoms": {"50 K": 2.4, "100 K": 7.5, "200 K": 17.0, "298 K": 24.5, "600 K": 40.0, "1000 K": 52.3}, "isochoric_heat_capacity_J_per_K_mol_atoms": {"50 K": 4.6, "100 K": 10.3, "200 K": 17.1, "298 K": 20.3, "600 K": 23.5, "1000 K": 24.4}, "isochoric_specific_heat_at_298_K_J_per_g_K": 0.33, "mean_on_site_force_constant_N_per_m": {"Nd": 224, "Sb": 308, "O": 176}, "rms_displacement_along_one_axis_at_298_K_Å": {"Nd": 0.08, "Sb": 0.081, "O": 0.096}, "rms_displacement_along_one_axis_at_0_K_Å": {"Nd": 0.034, "Sb": 0.035, "O": 0.06}}, "structure": {"cell": {"a": 11.048}, "sites": [["Nd", "12d", 0.25, 0.5, 0], ["Sb", "8c", 0.2465, 0.2465, 0.2465], ["Sb", "12e", 0.2803, 0, 0], ["O", "24g", 0.0977, 0.0977, 0.391], ["O", "24g", 0.1383, 0.1383, 0.6658]], "relaxed_in": "r²SCAN", "starting_structure": "a calculated one from the Materials Project"}, "ground_state": {"method": "r²SCAN", "program": "our DFT code", "energy_above_hull_meV_per_atom": 0, "magnetic_order_without_4f_moments": "none"}, "notes_on_the_results": {"notes": ["The zone's boundary is listed only where a wave doubles the cell. The softest mode there has 54% of its kinetic energy on Sb, 34% on Nd and 12% on O, and moves the atoms mostly across the wavevector."]}, "run_times": {"this_property": ["Our DFT code, r²SCAN single point (40 atoms, 16 k-points): 36 s on 4 vCPUs (AMD EPYC).", "Our DFT code, r²SCAN single point, 53 runs: from 18 s (40 atoms, 16 k-points) to 44 s (80 atoms, 2×2×2 k-mesh) on 16 vCPUs, summing to 30 min.", "Our DFT code, r²SCAN DFPT permittivity and Born charges with their ground state (40 atoms, 3×3×3 k-mesh, 4×4×4 k-mesh for the field's response in a reduced basis): 5.9 min on 16 vCPUs (AMD EPYC).", "phonopy, phonon spectrum and thermal properties from given force constants (40 atoms): 4 s on 4 vCPUs (AMD EPYC).", "phonopy, phonon density of states from given force constants (40 atoms): 2 s on 4 vCPUs (AMD EPYC).", "phonopy, phonon dispersion from given force constants (40 atoms): 2 s on 4 vCPUs (AMD EPYC).", "Together these used 9.6 vCPU-hours."]}}